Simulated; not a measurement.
{"material": "amorphous SiO₂/largely crystalline HfO₂ with an oxide layer of 75% Sr and 25% Pr", "family": "dipole layers between amorphous silica and largely crystalline hafnia", "design": {"dopant": "Sr", "codopant": "Pr", "share": 25}, "added_cations_1e14_per_cm2": {"Pr": 1.81, "Sr": 5.44}, "method": "Learned potentials made this structure. NEP89 quenched the two films, and PET-MAD relaxed them, and then, with every mass set to 25 u, melted the middle of the stack at 5000 K, held it at 3200 K for 4.5 ps, cooled it to 1400 K in 9 ps and then to 100 K, and relaxed it. r²SCAN in our DFT code at 500 eV (PAW, Γ point, dipole correction) then relaxed it for up to 12 steps, towards 0.12 eV/Å. Atoms tagged 0 stayed where the potentials put them, and those tagged 2 moved as one body. The undoped stacks' and crystalline oxides' values were calculated beforehand in our DFT code, with the same PAW files. A threshold shift is the vacuum step of a blank, which is the same stack with a layer of HfO₂, less this stack's. The learned potential is poor for open 4f shells, so it melted La in place of Pr, and only the DFT relaxation tells the two apart. There Pr is trivalent, with its 4f electrons held in the core, so their levels are left out of the gap.", "check_against_measurements": "This method missed its check: for six elements, differences between mean shifts were 0.32 V off, where 0.25 was allowed and predicting no change gives 0.44. That supports a large change's direction, and not its size. The other quantities are unchecked. No measured shift was compared for Pr. Measured with Sr alone, in other stacks: the most negative of five caps of unknown dose (Kirsch et al., Applied Physics Letters, 2008), whose shifts were 0.25 to 0.6 V in size (Sivasubramani et al., VLSI Symposium 2007).", "limits": "There is no silicon channel, gate metal or fixed charge, and the layer was put at the interface by hand. The potentials have no explicit long-range electrostatics. PET-MAD's energies favour large dipoles more than r²SCAN's do, so it probably exaggerates differences between layers. The slab's free faces can set its gap. The melt's height is fixed by an assumed volume for each oxide, which the added thickness mostly repeats.", "note": "This is one small glass. Its step scatters from glass to glass by 0.6 to 1.2 V, depending on the layer, so only the mean of many is a prediction. A state's shares are as our DFT code divides it among the atoms, and another division would give other shares.", "caution": "Some of these results are doubtful; see the notes after them.", "zero_of_the_shifts": "The blank only adds HfO₂ to HfO₂, which should shift nothing, yet its vacuum step lies 0.26 ± 0.05 V from that of the stack with no layer, for an unknown cause. So the zero of these shifts is unsure by about that much, and those from the blank were mostly more negative than the measured ones.", "threshold_shift_of_all_cells_V": {"mean": -0.888, "standard_error": 0.077, "cells": 127, "mean_from_the_stack_with_no_layer": -0.621}, "r2SCAN": {"vacuum_step_hafnia_less_silica_eV": -0.385, "slab_gap_eV": 4.249, "highest_filled_state_shares": {"Si": 0.0, "O": 0.96, "Hf": 0.04, "Sr": 0.0, "Pr": 0.0}, "lowest_empty_state_shares": {"Si": 0.16, "O": 0.62, "Hf": 0.08, "Sr": 0.08, "Pr": 0.05}, "threshold_shift_V": -0.236, "largest_force_left_eV_per_angstrom": 1.369, "dopants": {"Pr": {"effective_coordination_number": 5.32, "oxygen_bond_angstrom": 2.4, "share_of_its_oxygens_on_Si": 0.4, "share_of_its_oxygens_on_Hf": 0.6}, "Sr": {"effective_coordination_number": 5.21, "oxygen_bond_angstrom": 2.544, "share_of_its_oxygens_on_Si": 0.54, "share_of_its_oxygens_on_Hf": 0.5}}, "Si_O_Si_bridges": 42, "oxygens_on_one_Si": 11, "O_O_bonds": 0}, "structure_from_the_learned_potentials": {"cell_angstrom": [10.5, 10.5, 30.0], "elements": "Si O O Si Si O O O O Si O O O Si O Si O Si O O O O Si O Si Si Si Si O O Si O O O Si Si Si Si O O O O Si O O O Si O O O O O O O O Si O O O O O O O O O Si O Si O Si O Si O O O Hf O O Hf O Hf Hf Hf O O Hf Hf O Hf O O O Hf O Hf O O O O O Hf Hf O O Hf O Hf O O O O O O Hf Hf O O Hf O O O O O Hf O Hf O O O Hf O Hf O O O Hf Hf O O Hf O O O O O Sr Sr O O O O Sr Pr O Pr Sr O Sr O O Sr", "tags": "01111010111010101101110001110011001101001000010100111111110111100010000121221121212121122221121111212221221111211112212212112222221221121211212111111111111111111", "positions_angstrom": [[6.169, 8.598, 8.855], [1.755, 3.579, 14.322], [10.397, 3.248, 9.919], [0.878, 2.457, 13.51], [8.631, 5.107, 14.643], [3.147, 6.063, 7.096], [1.652, 7.342, 11.824], [7.966, 6.501, 6.352], [5.575, 7.967, 10.236], [9.159, 8.07, 14.893], [1.87, 6.344, 14.331], [3.481, 0.656, 8.516], [8.06, 4.127, 15.855], [1.668, 5.991, 7.786], [5.897, 7.798, 12.904], [1.436, 3.488, 6.487], [3.577, 0.19, 15.236], [5.071, 1.373, 12.117], [7.749, 8.847, 9.046], [8.286, 6.675, 15.064], [5.123, 1.033, 10.538], [1.322, 2.391, 11.945], [9.06, 3.06, 6.833], [9.16, 4.525, 7.477], [2.323, 1.757, 8.703], [8.812, 5.497, 11.586], [6.412, 4.294, 12.192], [1.22, 6.24, 10.717], [2.502, 4.258, 5.474], [5.231, 5.897, 5.696], [8.811, 7.86, 9.777], [7.802, 4.253, 11.272], [0.892, 1.212, 9.225], [1.892, 6.64, 9.266], [6.118, 7.128, 11.527], [1.357, 4.951, 15.172], [6.396, 6.218, 6.84], [2.759, 0.103, 13.907], [6.425, 4.864, 7.777], [9.197, 1.808, 7.866], [8.196, 9.218, 14.332], [5.918, 7.503, 7.696], [6.14, 3.351, 7.2], [2.119, 2.193, 7.151], [5.834, 2.175, 8.27], [2.66, 2.882, 9.789], [3.899, 4.96, 6.123], [5.61, 5.567, 11.538], [10.445, 3.09, 5.892], [4.702, 3.563, 6.451], [2.288, 9.03, 13.569], [1.317, 0.914, 13.945], [10.147, 5.833, 10.772], [9.273, 5.37, 13.111], [7.885, 6.906, 11.055], [1.35, 3.38, 10.662], [1.848, 4.824, 11.172], [9.24, 0.91, 10.558], [7.493, 2.953, 6.318], [2.244, 4.888, 16.505], [10.395, 7.971, 13.753], [10.031, 8.522, 10.469], [6.168, 0.668, 13.032], [9.209, 6.753, 8.684], [0.376, 6.528, 6.865], [5.028, 0.92, 8.934], [9.827, 2.616, 13.7], [9.854, 1.72, 9.348], [5.696, 10.062, 8.434], [9.309, 6.097, 7.235], [1.32, 4.409, 7.847], [1.43, 7.624, 13.413], [7.406, 10.227, 22.708], [7.099, 1.161, 18.387], [2.153, 2.491, 24.474], [5.657, 3.863, 22.999], [0.76, 6.274, 18.566], [0.543, 8.866, 18.911], [3.908, 6.446, 24.102], [3.584, 8.616, 18.708], [2.156, 3.861, 23.001], [5.781, 10.23, 19.063], [9.156, 9.113, 23.001], [5.778, 1.203, 20.57], [5.659, 5.301, 24.525], [7.517, 2.328, 20.255], [0.291, 7.465, 20.311], [7.405, 7.701, 22.517], [0.408, 6.448, 24.102], [0.404, 7.7, 22.517], [9.156, 7.742, 24.475], [5.523, 8.953, 20.763], [2.16, 10.162, 19.194], [5.658, 0.051, 24.524], [2.113, 4.89, 19.125], [1.193, 0.537, 17.712], [6.133, 5.894, 17.412], [5.797, 6.483, 20.186], [2.153, 7.741, 24.477], [9.275, 1.248, 19.837], [2.156, 9.112, 23.003], [7.408, 6.448, 24.101], [3.901, 7.7, 22.518], [8.99, 6.476, 19.94], [0.406, 1.198, 24.099], [0.406, 10.225, 22.711], [0.313, 2.446, 20.372], [2.113, 6.319, 20.659], [2.014, 1.182, 20.489], [10.265, 5.089, 15.394], [0.402, 2.449, 22.515], [4.138, 7.366, 15.852], [0.63, 3.519, 18.728], [5.516, 4.825, 19.066], [7.545, 7.726, 20.436], [9.156, 0.051, 24.525], [3.9, 2.449, 22.515], [4.985, 7.552, 17.508], [0.408, 4.977, 22.712], [2.157, 0.05, 24.525], [2.194, 3.676, 20.856], [5.654, 2.492, 24.47], [2.239, 8.877, 20.902], [3.783, 7.476, 20.452], [2.159, 5.3, 24.526], [3.907, 1.198, 24.1], [9.154, 2.492, 24.471], [3.907, 4.976, 22.711], [5.654, 7.742, 24.473], [9.157, 3.863, 22.999], [3.943, 0.767, 18.829], [7.407, 1.199, 24.098], [3.906, 10.225, 22.711], [5.301, 2.909, 16.227], [3.86, 3.538, 18.831], [5.656, 9.113, 23.0], [3.927, 2.207, 20.405], [7.402, 2.452, 22.514], [5.626, 3.696, 20.819], [7.092, 2.562, 16.774], [9.158, 5.301, 24.525], [9.224, 8.8, 20.974], [7.407, 4.978, 22.709], [5.684, 9.37, 17.182], [9.126, 3.567, 20.897], [9.24, 5.135, 17.931], [1.664, 7.693, 16.867], [5.398, 3.01, 12.188], [6.929, 4.619, 13.699], [9.876, 8.438, 16.289], [3.805, 6.114, 18.713], [5.055, 5.137, 15.235], [9.299, 10.262, 17.845], [7.246, 3.672, 18.657], [8.388, 0.858, 13.541], [0.845, 10.175, 11.196], [3.586, 0.759, 12.614], [5.66, 9.313, 14.711], [8.078, 1.147, 15.81], [7.478, 8.978, 18.928], [3.017, 2.069, 16.787]]}, "structure_after_r2SCAN": {"cell_angstrom": [10.5, 10.5, 30.0], "elements": "Si O O Si Si O O O O Si O O O Si O Si O Si O O O O Si O Si Si Si Si O O Si O O O Si Si Si Si O O O O Si O O O Si O O O O O O O O Si O O O O O O O O O Si O Si O Si O Si O O O Hf O O Hf O Hf Hf Hf O O Hf Hf O Hf O O O Hf O Hf O O O O O Hf Hf O O Hf O Hf O O O O O O Hf Hf O O Hf O O O O O Hf O Hf O O O Hf O Hf O O O Hf Hf O O Hf O O O O O Sr Sr O O O O Sr Pr O Pr Sr O Sr O O Sr", "tags": "01111010111010101101110001110011001101001000010100111111110111100010000121221121212121122221121111212221221111211112212212112222221221121211212111111111111111111", "positions_angstrom": [[6.169, 8.598, 8.855], [2.158, 4.026, 14.2], [10.419, 3.284, 9.894], [1.176, 2.871, 13.523], [9.326, 6.003, 14.83], [3.147, 6.063, 7.096], [1.921, 7.552, 11.712], [7.966, 6.501, 6.352], [5.59, 8.079, 10.28], [9.728, 8.968, 14.678], [2.495, 6.782, 14.157], [3.481, 0.656, 8.516], [8.535, 5.034, 15.831], [1.668, 5.991, 7.786], [6.222, 7.955, 12.971], [1.436, 3.488, 6.487], [3.889, 0.582, 15.164], [5.146, 1.648, 11.92], [7.749, 8.847, 9.046], [8.934, 7.573, 15.167], [5.166, 0.863, 10.518], [1.398, 2.539, 11.931], [9.06, 3.06, 6.833], [9.16, 4.525, 7.477], [2.323, 1.757, 8.703], [8.843, 5.764, 11.67], [6.374, 4.368, 12.025], [1.321, 6.372, 10.758], [2.502, 4.258, 5.474], [5.231, 5.897, 5.696], [8.884, 7.939, 9.723], [7.902, 4.498, 11.298], [0.892, 1.212, 9.225], [1.892, 6.64, 9.266], [6.246, 7.31, 11.556], [1.984, 5.452, 15.043], [6.396, 6.218, 6.84], [3.017, 0.55, 13.862], [6.425, 4.864, 7.777], [9.197, 1.808, 7.866], [8.903, 10.035, 13.788], [5.918, 7.503, 7.696], [6.14, 3.351, 7.2], [2.119, 2.193, 7.151], [5.834, 2.175, 8.27], [2.67, 2.938, 9.724], [3.899, 4.96, 6.123], [5.68, 5.797, 11.588], [10.445, 3.09, 5.892], [4.702, 3.563, 6.451], [2.661, 9.475, 13.371], [1.584, 1.354, 14.084], [10.235, 6.03, 10.946], [9.078, 5.88, 13.249], [7.958, 7.109, 11.037], [1.383, 3.47, 10.607], [1.893, 4.912, 11.143], [9.165, 1.059, 10.608], [7.493, 2.953, 6.318], [2.877, 5.354, 16.349], [10.905, 8.363, 13.631], [10.131, 8.639, 10.318], [6.282, 1.176, 12.928], [9.209, 6.753, 8.684], [0.376, 6.528, 6.865], [5.028, 0.92, 8.934], [10.177, 3.282, 13.724], [9.854, 1.72, 9.348], [5.696, 10.062, 8.434], [9.309, 6.097, 7.235], [1.32, 4.409, 7.847], [1.93, 8.014, 13.257], [7.962, 11.142, 22.563], [7.694, 2.012, 18.274], [2.709, 3.407, 24.328], [6.213, 4.778, 22.853], [1.333, 7.136, 18.377], [1.054, 9.738, 18.748], [4.464, 7.362, 23.956], [4.02, 9.415, 18.528], [2.712, 4.777, 22.855], [6.368, 11.078, 18.898], [9.712, 10.028, 22.856], [6.337, 2.062, 20.425], [6.215, 6.216, 24.379], [8.077, 3.196, 20.164], [0.839, 8.363, 20.173], [7.961, 8.616, 22.371], [0.964, 7.363, 23.956], [0.959, 8.615, 22.371], [9.712, 8.658, 24.329], [6.08, 9.828, 20.582], [2.702, 11.028, 19.065], [6.214, 0.967, 24.378], [2.669, 5.733, 19.003], [1.7, 1.456, 17.64], [6.617, 6.704, 17.25], [6.346, 7.36, 20.018], [2.709, 8.657, 24.331], [9.832, 2.119, 19.734], [2.711, 10.027, 22.857], [7.964, 7.363, 23.955], [4.457, 8.615, 22.372], [9.548, 7.366, 19.819], [0.962, 2.114, 23.953], [0.962, 11.141, 22.565], [0.885, 3.304, 20.259], [2.65, 7.202, 20.517], [2.578, 2.057, 20.361], [10.907, 5.807, 15.277], [0.958, 3.365, 22.369], [4.59, 8.112, 15.704], [1.178, 4.374, 18.605], [6.048, 5.671, 18.932], [8.095, 8.617, 20.296], [9.712, 0.966, 24.379], [4.456, 3.365, 22.37], [5.435, 8.34, 17.357], [0.964, 5.892, 22.566], [2.713, 0.966, 24.38], [2.725, 4.566, 20.727], [6.21, 3.408, 24.324], [2.783, 9.767, 20.757], [4.312, 8.343, 20.314], [2.715, 6.215, 24.38], [4.463, 2.114, 23.954], [9.71, 3.408, 24.325], [4.463, 5.891, 22.566], [6.21, 8.658, 24.327], [9.713, 4.779, 22.853], [4.502, 1.575, 18.709], [7.963, 2.114, 23.952], [4.462, 11.141, 22.566], [5.782, 3.733, 16.275], [4.394, 4.377, 18.731], [6.212, 10.029, 22.855], [4.491, 3.051, 20.277], [7.958, 3.367, 22.368], [6.184, 4.568, 20.686], [7.571, 3.402, 16.71], [9.714, 6.217, 24.379], [9.776, 9.688, 20.825], [7.963, 5.894, 22.563], [6.183, 10.145, 17.043], [9.688, 4.468, 20.727], [9.822, 5.854, 18.04], [2.117, 8.665, 16.698], [5.394, 3.194, 11.438], [6.667, 4.082, 13.588], [10.46, 9.598, 15.968], [4.35, 6.931, 18.606], [5.653, 5.864, 15.028], [9.856, 11.161, 17.728], [7.778, 4.509, 18.558], [8.411, 1.894, 13.445], [0.488, 10.343, 11.575], [3.694, 1.268, 12.573], [6.059, 9.865, 14.544], [8.357, 1.907, 15.68], [8.078, 9.861, 18.766], [3.55, 2.803, 16.621]]}, "notes_on_the_results": {"known_limit": "Where our DFT code holds a lanthanide's 4f shell in the core, it uses pslibrary's PAW files with an added f projector. That projector was set by agreement with VASP, so a repeat in VASP isn't wholly independent. "}, "run_times": ["melt and quench of 2 cells with the learned potential PET-MAD, 64 runs (161 atoms): 2,069 to 5,123 s each on 4 vCPUs (AMD EPYC, Intel Xeon).", "r²SCAN relaxation in our DFT code, 127 runs (161 atoms): 134 to 1,292 s each on 16 vCPUs (AMD EPYC, Intel Xeon).", "HSE06 single point in our DFT code, 4 runs (161 atoms): 418 to 782 s each on 16 vCPUs (AMD EPYC, Intel Xeon)."]}